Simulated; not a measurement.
{"formula": "FePt", "space_group": "P4/mmm", "property": "an error bar on a formation energy", "method": {"name": "BEEF-vdW's ensemble, starting from the crystal as relaxed in r²SCAN", "program": "VASP 6.6.1", "settings": {"compare": "elements"}, "run_in": "BEEF-vdW", "as_run": ["Energies in BEEF-vdW, by VASP. Each spread is one standard deviation over its ensemble of functionals, with the structures and densities held.", "The crystal was relaxed again in BEEF-vdW, from its ground state's magnetic order, and its volume grew by 3.0%."], "by_quantity": ["formation energy: BEEF-vdW, with its ensemble's spread"], "in_general": "The crystal, its elements and competing phases are relaxed in BEEF-vdW, a trained functional with an ensemble of variants (Wellendorff et al., 2012). Of our 124 nonmagnetic compounds, 65% had a measured enthalpy within one spread. BEEF-vdW's formation enthalpies were 0.18 eV per atom too shallow for insulators, 0.12 for carbides, nitrides and borides, and about right for intermetallics. The spread misses errors that all variants share, as in NiO. VASP gives the energies, their parts, forces and stresses, and ASE makes the ensemble's members from the parts. Our own scripts step the structures to their minima, take differences between phases, and work out the members' spread and shares."}, "notes": ["Energies in BEEF-vdW, by VASP. Each spread is one standard deviation over its ensemble of functionals, with the structures and densities held.", "It wasn't set against any competing phase.", "All the ensemble's functionals are GGAs, so its spread leaves out what a U or exact exchange would do to d or f electrons with moments. Our 124 test compounds had no moments."], "structure": {"cell": {"a": 2.732, "c": 3.726}, "sites": [["Fe", "1a", 0, 0, 0], ["Pt", "1d", 0.5, 0.5, 0.5]], "relaxed_in": "r²SCAN", "starting_structure": "a measured one from the Crystallography Open Database"}, "values": {"formation_energy_in_BEEF-vdW_in_eV_per_atom": -0.245, "spread_of_the_formation_energy_over_BEEF-vdW's_ensemble_in_eV_per_atom": 0.106}, "notes_on_the_results": {"notes": ["The crystal was relaxed again in BEEF-vdW, from its ground state's magnetic order, and its volume grew by 3.0%.", "Formation energy: −0.245 eV per atom, with a spread of 0.106, from ferromagnetic bcc Fe (space group Im-3m) and fcc Pt (space group Fm-3m, ferromagnetic in BEEF-vdW, unlike the real metal)."], "on_the_method": {"uncertainty_of_the_calculation": {"formation energy": "0.11 eV per atom"}}}, "run_times": {"this_calculation": ["VASP, BEEF-vdW single point (2 atoms, 150 k-points, spin-polarised, light settings): 16 s on 16 vCPUs (Intel Xeon).", "The learned potential PET-OMat, finite-difference Hessian to precondition DFT's relaxation, 2 runs (2 atoms): 9 s each on 4 vCPUs (AMD EPYC).", "VASP, BEEF-vdW relaxation, 2 runs (2 atoms, spin-polarised, 3 steps): 2.1 min (1,694 k-points) and 3.8 min (3,872 k-points) on 16 vCPUs (AMD EPYC).", "VASP, BEEF-vdW single point with its error ensemble, 3 runs (spin-polarised): from 28 s (1 atom, 19×19×19 k-mesh) to 1.8 min (2 atoms, 3,872 k-points) on 16 vCPUs, summing to 2.9 min.", "Together these used 2.4 vCPU-hours."]}}